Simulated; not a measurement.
{"formula": "Na3CrNp2S6", "space_group": "C2/m", "property": "Bader charges", "method": {"name": "r²SCAN, with Bader's analysis of the density", "program": "our DFT code", "known_error": "In our tests on over 100 crystals, our DFT code's and VASP's mean charges of an element differed by 0.01 e in the median, and by about 0.3 e at most, in perchlorates, where our DFT code's match a calculation with all the electrons."}, "notes": ["A Bader charge is not an oxidation state: in a salt it's usually smaller, and in an alloy it also counts how the atoms share the space.", "Our own script averages the atoms' charges, and gives any maximum of the density on a bond between two like atoms of a non-metal or metalloid to those atoms.", "The values leave out spin–orbit coupling.", "The remaining notes are on the crystal's structure and ground state.", "A partly filled 5f shell has several states in r²SCAN, and a calculation can end in one that is up to 0.1 eV per atom above the lowest, with another gap and another ranking of the magnetic orders.", "The ground state's moments on neptunium are the spins alone, without the orbital moments that spin–orbit coupling brings. The real moments on neptunium, and their order, may be quite different, or they may vanish.", "r²SCAN puts the filled 5f levels of neptunium too high and the empty ones too low, so the real gap may be much wider than r²SCAN's.", "The ground state's two gaps alone don't show whether spin–orbit coupling has inverted the bands.", "With spin–orbit coupling a gap in r²SCAN is usually too narrow, unless the bands are inverted, so it needn't be nearer the real one than the gap without.", "r²SCAN can choose the wrong magnetic order, or give one to a crystal that really has none."], "caution": "The crystal's structure or ground state is in some doubt; see the notes after the results.", "values": {"mean_charges_e": {"Na": 0.86, "Cr": 1.4, "Np": 1.88, "S": -1.29}, "mean_basin_volumes_Å3": {"Na": 9.4, "Cr": 10.9, "Np": 20.5, "S": 31.0}}, "structure": {"cell": {"a": 6.865, "b": 11.73, "c": 6.982, "beta": 108.8}, "sites": [["Na", "2a", 0, 0, 0], ["Na", "4g", 0, 0.3368, 0], ["Cr", "2d", 0, 0.5, 0.5], ["Np", "4h", 0, 0.1701, 0.5], ["S", "4i", 0.2704, 0, 0.716], ["S", "8j", 0.2297, 0.3472, 0.7249]], "relaxed_in": "r²SCAN", "starting_structure": "a calculated one from the Alexandria database"}, "ground_state": {"method": "r²SCAN", "program": "our DFT code", "energy_above_hull_meV_per_atom": 55, "magnetic_order": "ferromagnetic", "kind_of_order_is_decided_in_this_method": false}, "notes_on_the_results": {"notes": ["The remaining notes are on the crystal's structure and ground state.", "The magnetic order is undecided, since an order that lay near or below parallel spins in rougher runs has no final run on this structure."]}, "run_times": {"this_property": ["Our DFT code, r²SCAN single point with Bader charges (24 atoms, 90 k-points, spin-polarised): 5.0 min on 16 vCPUs (Intel Xeon)."]}}